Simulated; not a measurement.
{"formula": "C3H11NO7P2Zn", "space_group": "P-1", "property": "relaxed structure and formation energy", "method": {"name": "r²SCAN+rVV10", "program": "dft", "known_error": "On molecular and organic crystals with hydrogen in our tests, none with a Hubbard U, it put 14 formation energies 0.1 eV per atom below their measured enthalpies, and made volumes 5% too small, on average. Its competing phases and elements may have used any of our builds. Put on one zero, their energies agreed within 0.13 meV per atom in nine of ten, but about one magnetic run in fifty ended in another state."}, "notes": ["The hull is built from a list of measured and predicted phases of these elements, in the same method. Most of those were relaxed by a learned potential and then loosely by DFT, which in a few left the potential's cell as it was.", "The formation energy leaves out zero-point energy, which matters with so much hydrogen, and in our tests those of compounds rich in N–H bonds lay 0.06 to 0.19 eV per atom below their measured enthalpies.", "An organic compound can lie far above the hull and still keep, since its bonds change only over high barriers.", "The groups are judged by their atoms' distances, and leave out bonds to metals.", "A label such as H1 counts that element's sites, in the structure's order.", "The formation energy is relative to N₂ molecules, H₂ molecules, hcp Zn, graphite, black P (measured enthalpies usually start from red P or else from white P, which lies higher) and O₂ molecules.", "Our list of phases has no other structure of this formula, so none was compared.", "The gap in r²SCAN+rVV10 is typically 20 to 30% too narrow, by our tests."], "values": {"formation_energy_eV_per_atom": -1.006, "energy_above_hull_meV_per_atom": 112, "cohesive_energy_eV_per_atom": 4.3, "band_gap_eV": 5.59, "gap_is_direct": true, "least_direct_gap_eV": 5.59, "density_g_per_cm3": 2.24, "volume_Å3_per_atom": 8.89, "magnetic_order": "none", "covalent_groups_of_non_metals_per_formula_unit": {"C3H9NO6P2": 1, "H2O": 1}, "dimensions_of_bonding": 1, "is_polar": false, "nearest_neighbours_Å": {"H–O": 0.99, "N–H": 1.05, "H–C": 1.09, "P–O": 1.51, "Zn–O": 1.91}, "neighbours": {"N": "1 H at 1.05 Å and 3 C at 1.50 Å", "H1, H2, H4, H5, H6, H9 and H10": "1 C at 1.09 Å", "H3": "1 N at 1.05 Å, facing 1 O at 1.68 Å (N–H···O 153°)", "H7": "1 O at 1.05 Å, facing 1 O at 1.42 Å (O–H···O 176°)", "H8 and H11": "1 O at 0.99 Å, facing 1 O at 1.62 to 1.63 Å (O–H···O 172 to 173°)", "Zn": "4 O (2 at 1.91 and 2 at 1.96 Å) [ZnO₄ tetrahedron, angles 98 to 119°]", "C1 and C3": "2 H at 1.09 Å (108° apart), 1 N at 1.50 Å and 1 P at 1.83 Å (N–C–P 116 to 117°)", "C2": "3 H at 1.09 Å and 1 N at 1.50 Å", "P1 and P2": "3 O at 1.51 to 1.55 Å and 1 C at 1.83 Å", "O1": "1 P at 1.51 Å", "O2, O5 and O7": "1 P at 1.52 to 1.55 Å and 1 Zn at 1.91 to 1.96 Å (P–O–Zn 128 to 132°)", "O3": "1 H at 1.05 Å and 1 P at 1.55 Å", "O4": "1 H at 1.42 Å (bonded to another atom) and 1 P at 1.51 Å", "O6": "2 H at 0.99 Å (106° apart) and 1 Zn at 1.96 Å"}, "lowest_mixture_of_other_formulas": [{"formula": "CH4", "space_group": "I-43m", "share_of_atoms": 0.3, "formation_energy_eV_per_atom": -0.258, "structure_is_from": "the Materials Project"}, {"formula": "NH4H2PO4", "space_group": "Fdd2", "share_of_atoms": 0.24, "formation_energy_eV_per_atom": -1.296, "structure_is_from": "the Materials Project"}, {"formula": "Zn2P2O7", "space_group": "C2/c", "share_of_atoms": 0.22, "formation_energy_eV_per_atom": -2.228, "structure_is_from": "the Materials Project"}, {"formula": "(NH4)4P4O12", "space_group": "Cmce", "share_of_atoms": 0.18, "formation_energy_eV_per_atom": -1.334, "structure_is_from": "the Materials Project"}, {"formula": "C", "share_of_atoms": 0.06}], "energy_above_that_mixture_meV_per_atom": 112}, "measured": ["The calculation began from the structure of COD 7011809 (Mao et al., Journal of the Chemical Society Dalton Transactions, 2002, doi:10.1039/b204270n).", "Measured: volume 9.20 Å³/atom (110 K, diffraction)."], "structure": {"cell": {"a": 7.507, "b": 7.834, "c": 8.453, "alpha": 89.98, "beta": 64.74, "gamma": 82.3}, "sites": [["N", "2i", 0.1002, 0.2541, 0.2802], ["H", "2i", -0.0011, 0.3447, 0.0952], ["H", "2i", 0.0132, 0.0544, 0.1741], ["H", "2i", 0.0765, 0.2957, 0.4065], ["H", "2i", 0.1125, -0.0109, 0.3265], ["H", "2i", 0.1328, 0.8929, 0.5965], ["H", "2i", 0.1762, 0.6129, 0.6835], ["H", "2i", 0.2552, 0.7265, -0.0101], ["H", "2i", 0.3005, 0.627, 0.3381], ["H", "2i", 0.3364, 0.1416, 0.0468], ["H", "2i", 0.361, 0.3505, 0.1063], ["H", "2i", 0.4566, 0.4735, 0.3471], ["Zn", "2i", 0.4182, 0.2301, 0.6373], ["C", "2i", 0.0205, 0.6125, 0.7751], ["C", "2i", 0.0169, 0.0882, 0.2974], ["C", "2i", 0.3172, 0.2269, 0.1569], ["P", "2i", 0.0318, 0.609, 0.221], ["P", "2i", 0.4858, 0.1386, 0.2512], ["O", "2i", 0.0664, 0.6517, 0.3787], ["O", "2i", 0.142, 0.2797, 0.7936], ["O", "2i", 0.2231, 0.6084, 0.0476], ["O", "2i", 0.3102, 0.8783, 0.9002], ["O", "2i", 0.4257, 0.9688, 0.3311], ["O", "2i", 0.4417, 0.5954, 0.318], ["O", "2i", 0.4536, 0.273, 0.3984]], "relaxed_in": "r²SCAN+rVV10", "before_relaxation": {"source": "a measured one from the Crystallography Open Database", "space_group": "P-1", "cell": {"a": 7.6, "b": 7.94, "c": 8.55, "alpha": 89.17, "beta": 64.55, "gamma": 81.43}, "sites": [["N", "2i", 0.1035, 0.2573, 0.2815], ["H", "2i", 0.0048, 0.3561, 0.1091], ["H", "2i", 0.04, 0.0533, 0.1857], ["H", "2i", 0.0895, 0.2915, 0.3879], ["H", "2i", 0.0922, 0.0091, 0.3416], ["H", "2i", 0.115, 0.8884, 0.6242], ["H", "2i", 0.1543, 0.6093, 0.6991], ["H", "2i", 0.2245, 0.7104, 0.0195], ["H", "2i", 0.2998, 0.6229, 0.4146], ["H", "2i", 0.3417, 0.1547, 0.0617], ["H", "2i", 0.3565, 0.3385, 0.113], ["H", "2i", 0.4925, 0.4873, 0.3455], ["Zn", "2i", 0.419, 0.2304, 0.6351], ["C", "2i", 0.0159, 0.6093, 0.7752], ["C", "2i", 0.0229, 0.093, 0.2976], ["C", "2i", 0.3209, 0.2298, 0.1587], ["P", "2i", 0.0321, 0.6094, 0.221], ["P", "2i", 0.4882, 0.1396, 0.2512], ["O", "2i", 0.066, 0.6501, 0.3772], ["O", "2i", 0.1445, 0.2823, 0.7901], ["O", "2i", 0.2187, 0.6121, 0.0498], ["O", "2i", 0.31, 0.876, 0.9], ["O", "2i", 0.4328, 0.9701, 0.3275], ["O", "2i", 0.4354, 0.5992, 0.3308], ["O", "2i", 0.4557, 0.27, 0.3961]]}}, "notes_on_the_results": {"notes": ["DFT reaches this structure both by itself and after a learned potential has taken the relaxation's first steps. No distortion of lower symmetry was looked for, except any that an order of spins or orbitals brings, so the crystal may be unstable against one.", "Through its 4 O, Zn shares corners with 3 P. Through its 3 O, P1 shares a corner with 1 Zn. Through its 3 O, P2 shares corners with 2 Zn. That count leaves out N and C.", "The strongest bonds, judged by their lengths, form chains, and the shortest contact between those is H–O at 1.42 Å. Between atoms other than H it is O–O at 2.47 Å.", "The relaxed crystal is itself among the listed phases, and the Materials Project or the COD lists a sample in its space group.", "No moments survive from a start with parallel spins.", "The band gap is direct, at Γ."]}, "run_times": {"relaxation_and_ground_state": ["The learned potential PET-MAD, first guess at the structure, which DFT may not use (50 atoms): 37 s on 4 vCPUs (AMD EPYC).", "r²SCAN+rVV10 single point, 2 runs (50 atoms, 3×3×3 k-mesh, spin-polarised): 17 s each on 16 vCPUs (AMD EPYC).", "r²SCAN+rVV10 relaxation, 3 runs (50 atoms): from 24 s (18 k-points, 11 steps) to 33 s (3×3×3 k-mesh, 12 steps) on 16 vCPUs (AMD EPYC), summing to 81 s.", "r²SCAN+rVV10 single point with band energies, 2 runs (50 atoms, 3×3×3 k-mesh): 11 s (bands at 30 k-points) and 27 s (bands at 106 k-points) on 16 vCPUs (AMD EPYC).", "Together these used 43 vCPU-minutes."]}}